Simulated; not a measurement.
{"formula": "Sr2PdBi2", "space_group": "C2/m", "property": "Bader charges", "method": {"name": "r²SCAN+rVV10, with Bader's analysis of the density", "program": "our DFT code", "known_error": "In our tests on over 100 crystals, our DFT code's and VASP's mean charges of an element differed by 0.01 e in the median, and by about 0.3 e at most, in perchlorates, where our DFT code's match a calculation with all the electrons."}, "notes": ["Sites are numbered by element in the order of the structure's list, and are given only where an element's atoms differ by 0.05 e or more.", "A Bader charge is not an oxidation state: in a salt it's usually smaller, and in an alloy it also counts how the atoms share the space.", "Our own script averages the atoms' charges, and gives any maximum of the density on a bond between two like atoms of a non-metal or metalloid to those atoms.", "Electrons between the atoms, as in an electride, count as an atom's unless the density has a maximum there.", "The values leave out spin–orbit coupling."], "values": {"mean_charges_e": {"Sr": 1.36, "Pd": -0.85, "Bi": -0.93}, "charges_of_unlike_sites_e": {"Bi1": -0.55, "Bi2": -1.32}, "mean_basin_volumes_Å3": {"Sr": 21.2, "Pd": 27.2, "Bi": 40.9}}, "structure": {"cell": {"a": 11.847, "b": 4.802, "c": 12.067, "beta": 118.08}, "sites": [["Sr", "4i", 0.0061, 0, 0.3385], ["Sr", "4i", 0.1802, 0, 0.1172], ["Pd", "4i", 0.2835, 0, 0.6551], ["Bi", "4i", 0.3418, 0, 0.4422], ["Bi", "4i", 0.4761, 0, 0.1284]], "relaxed_in": "r²SCAN+rVV10", "starting_structure": "a calculated one from the Alexandria database"}, "ground_state": {"method": "r²SCAN+rVV10", "program": "our DFT code", "energy_above_hull_meV_per_atom": 41, "magnetic_order": "none"}, "run_times": {"this_property": ["Our DFT code, r²SCAN+rVV10 single point with Bader charges (10 atoms, 300 k-points): 17 s on 16 vCPUs (AMD EPYC)."]}}